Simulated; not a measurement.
{"formula": "DyMn6Sn6", "space_group": "P6/mmm", "property": "magnetic moments under pressure", "method": {"name": "r²SCAN, from cells of slightly less and more volume with the shape and atoms relaxed, at 0 K", "program": "our DFT code", "known_error": "In our tests of r²SCAN on three strongly magnetic metals, the net moment's fall with pressure was within 12% of the measured one in two of them, but three times too small in YFe₂, and in 29 crystals whose d ln m/d ln V was 1 or more, another meta-GGA found no magnetic order in half, and typically differed by a factor of two in the rest; none of those tests used our PAW files with 4f in the core."}, "notes": ["r²SCAN can give V, Cr or Mn moments that are too large, or that the real metal lacks, and may then make it far too soft. In one test, on ten metals in which a third or more of the atoms were of those elements and had at least 1 μB, three bulk moduli were 24 to 43% below the measured ones, and the rest within 18%.", "The values leave out spin–orbit coupling.", "The remaining notes are on the crystal's structure and ground state.", "Dy is calculated as trivalent, with its 4f electrons held in the core, so their moment and levels are left out. Its PAW file is pslibrary's, regenerated with an added f projector that was set by agreement with VASP.", "The ground state's values with spin–orbit coupling are our DFT code's without it, plus the changes that VASP finds in r²SCAN, since our DFT code can't add it with our PAW files that hold 4f electrons in the core.", "r²SCAN can give a metal moments that are too large, or that the real one lacks, and can choose the wrong order.", "r²SCAN's large moments on Mn made several metals' volumes over 5% too large in our tests."], "caution": "The crystal's structure or ground state is in some doubt; see the notes after the results.", "structure": {"cell": {"a": 5.649, "c": 9.076}, "sites": [["Dy", "1a", 0, 0, 0], ["Mn", "6i", 0.5, 0, 0.247], ["Sn", "2c", "1/3", "2/3", 0], ["Sn", "2d", "1/3", "2/3", 0.5], ["Sn", "2e", 0, 0, 0.3385]], "relaxed_in": "r²SCAN", "starting_structure": "a calculated one from the Materials Project"}, "values": {"log_moment_slope_with_log_volume": 0.89, "hydrostatic_bulk_modulus_GPa": 63.1}, "ground_state": {"method": "r²SCAN", "program": "our DFT code", "energy_above_hull_meV_per_atom": 4, "magnetic_order_without_4f_moments": "antiferromagnetic", "kind_of_order_is_decided_in_this_method": false}, "notes_on_the_results": {"notes": ["With 2% less and more volume (steps of 0.02 in ln V), and the shape and atoms relaxed, in the same magnetic order, the pressure changes by +1.32 and −1.21 GPa, which is a bulk modulus of 63.1 GPa. Each 1% of volume changes a by 0.39% and c by 0.22%.", "The integral of the spin density's size, which is 1.84 μB per atom, changes by −1.83% when squeezed and by +1.75% when stretched, so d ln m/d ln V is 0.89.", "The remaining notes are on the crystal's structure and ground state.", "The magnetic order is undecided, since the lowest states are too close to rank with confidence.", "In its magnetic order, a distortion strains the crystal by up to 0.5% and shifts atoms by up to 0.03 Å, which is averaged out in the structure that is given."]}, "run_times": {"this_property": ["Our DFT code, r²SCAN relaxation in a fixed cell, 7 runs (26 atoms, 200 k-points, spin-polarised): from 1.8 min (3 steps) to 2.8 min (4 steps) on 16 vCPUs (AMD EPYC), summing to 15 min."]}}